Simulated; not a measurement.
{"formula": "NaBi2SbO6", "space_group": "R3", "property": "electric field gradients and quadrupole couplings", "method": {"name": "r²SCAN", "program": "dft", "known_error": "In our tests on 74 crystals, 83 quadrupole couplings of various elements lay typically 10% from the measured ones, and within 25% four times in five, though small ones can be far off."}, "notes": ["The gradients are for atoms at rest. Vzz is the tensor's principal value of largest size. A coupling is the size of eQVzz/h, for the isotope's tabulated quadrupole moment Q (Stone, IAEA, INDC(NDS)-0833, 2021, and for Bi arXiv:2503.19488). A site's number counts its element's sites in the structure's order. The gradients are calculated with harder PAW data than usual, which can change the gradients at elements other than Bi by about a tenth.", "Spin–orbit coupling is left out, which can move the gradients at and beside Bi and Sb. In our tests it moved some heavy elements' by next to nothing, and Bi's in Bi₂Se₃ by over half.", "The remaining notes are on the crystal's structure and ground state.", "With spin–orbit coupling a gap in r²SCAN is usually too narrow, so it needn't be nearer the real one than the gap without."], "structure": {"cell": {"a": 5.812, "c": 14.586}, "sites": [["Na", "3a", 0, 0, 0], ["Bi", "3a", 0, 0, 0.2204], ["Bi", "3a", 0, 0, 0.7216], ["Sb", "3a", 0, 0, 0.5125], ["O", "9b", 0.0303, 0.7559, 0.6054], ["O", "9b", 0.0843, 0.3387, 0.1132]], "relaxed_in": "r²SCAN", "starting_structure": "a calculated one from the Alexandria database"}, "values": {"sites": {"Na": {"Vzz_1e21_V_per_m2": 0.85, "asymmetry": 0.0, "isotope": "23Na", "quadrupole_coupling_size_MHz": 2.14, "highest_NQR_line_MHz": 1.07}, "Bi1": {"Vzz_1e21_V_per_m2": -1.96, "asymmetry": 0.0, "Vzz_axis": "along c", "isotope": "209Bi", "quadrupole_coupling_size_MHz": 20.0, "highest_NQR_line_MHz": 3.34}, "Bi2": {"Vzz_1e21_V_per_m2": -42.1, "asymmetry": 0.0, "Vzz_axis": "along c", "isotope": "209Bi", "quadrupole_coupling_size_MHz": 429, "highest_NQR_line_MHz": 71.5}, "Sb": {"Vzz_1e21_V_per_m2": 1.93, "asymmetry": 0.0, "isotope": "121Sb", "quadrupole_coupling_size_MHz": 25.4, "highest_NQR_line_MHz": 7.61}, "O1": {"Vzz_1e21_V_per_m2": -6.23, "asymmetry": 0.58, "isotope": "17O", "quadrupole_coupling_size_MHz": 3.86, "highest_NQR_line_MHz": 1.09}, "O2": {"Vzz_1e21_V_per_m2": 7.52, "asymmetry": 0.72, "isotope": "17O", "quadrupole_coupling_size_MHz": 4.65, "highest_NQR_line_MHz": 1.29}}}, "ground_state": {"method": "r²SCAN", "program": "dft", "energy_above_hull_meV_per_atom": 28, "magnetic_order": "none"}, "notes_on_the_results": {"notes": ["By Löwdin's projections, Bi1's p orbital along the axis of Vzz holds 0.54 electrons, and the two across it 0.53 each on average; Bi2's p orbital along the axis of Vzz holds 0.61 electrons, and the two across it 0.52 each on average. These counts move charge from anions to cations, so they compare only between sites with like neighbours, and to about 0.03 electron. In our tests an imbalance of under 0.2 electron followed the gradient poorly.", "The remaining notes are on the crystal's structure and ground state.", "Without spin–orbit coupling, a wide gap in r²SCAN of an oxide of Bi is typically within about 10% of the measured edge of absorption."]}, "run_times": {"this_property": ["r²SCAN single point with electric field gradients (10 atoms, 320 k-points, 800 eV cutoff): 54 s on 4 vCPUs (Intel Xeon).", "r²SCAN single point (10 atoms, 320 k-points): 40 s on 4 vCPUs (Intel Xeon).", "Together these used 6.3 vCPU-minutes."]}}